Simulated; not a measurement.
{"formula": "SmRhGe", "space_group": "Pnma", "property": "orbital make-up of the electronic states", "method": {"name": "r²SCAN, with Löwdin's projections of the states", "program": "our DFT code", "known_error": "In our tests on 61 crystals, our DFT code and VASP agreed within 0.05 eV on a centre and 1 point on a share nine times in ten, but another choice of orbitals often changes a share by 10 to 60% of itself, and typically moves a centre by 0.1 eV, or by 0.3 for an early metal's d and 0.7 for a metal's p."}, "notes": ["Our DFT code projects the states on free atoms' orbitals, made orthogonal by Löwdin's method, and our own script averages over energy, so counts and shares are approximate.", "A shell's centre is the mean energy of the middle 80% of its filled states, over all its element's atoms, and its marks are the means around their 10% and 90% points. Its count includes its share of the bonds, so a formally empty shell has one too.", "Energies are from the Fermi level, and states are counted down to −12 eV, or −17 for Sm 5d, Ge 4s and Ge 4p. A shell may have gaps between its marks, so its centre is a mean and needn't be a level. Weight in a distant band can pull a mark far out, and the centre too.", "Densities of states are of both spins, and are converged to about 5%, except beside narrow peaks and in dips. Those at the Fermi level are averaged over about 0.1 eV, so beside a steep edge they take in its tail.", "The rest of the states lies in shells that aren't named, such as most elements' outer s, or in no orbital, as between the atoms. Most metals' empty p shells aren't projected on, so their neighbours' counts and shares take in part of that weight.", "The d shell of Sm is wide enough to take in part of the neighbours' states, so its weight in the filled states and at the Fermi level can be too high.", "The remaining notes are on the crystal's structure and ground state.", "Sm is calculated as trivalent, with its 4f electrons held in the core, so their moment and levels are left out. Its PAW file is pslibrary's, regenerated with an added f projector that was set by agreement with VASP."], "values": {"filled_shells": {"Sm 5d": {"electrons_per_atom": 2.2, "centre_eV": -2.45, "lower_mark_eV": -6.9, "upper_mark_eV": -0.4}, "Rh 4d": {"electrons_per_atom": 8.3, "centre_eV": -2.63, "lower_mark_eV": -4.2, "upper_mark_eV": -1.2}, "Ge 4s": {"electrons_per_atom": 1.3, "centre_eV": -9.09, "lower_mark_eV": -9.6, "upper_mark_eV": -5.7}, "Ge 4p": {"electrons_per_atom": 2.8, "centre_eV": -3.03, "lower_mark_eV": -4.7, "upper_mark_eV": -0.6}}, "states_at_the_fermi_level_per_eV_per_atom": 0.5, "mean_states_per_eV_per_atom_in_ranges_from_the_fermi_level": {"−1.5 to 0 eV": 0.63, "−0.3 to 0 eV": 0.55, "0 to 0.3 eV": 0.53, "0 to 1.5 eV": 0.54}, "shares_at_the_fermi_level_percent": {"Sm 5d": 35, "Rh 4d": 32, "Ge 4p": 25, "Ge 4s": 2, "the rest": 7}, "states_at_the_fermi_level_per_eV_per_atom_of_its_element": {"Sm 5d": 0.52, "Rh 4d": 0.47, "Ge 4s": 0.031, "Ge 4p": 0.38}}, "structure": {"cell": {"a": 7.098, "b": 4.382, "c": 7.491}, "sites": [["Sm", "4c", 0.0058, 0.25, 0.1929], ["Rh", "4c", 0.3472, 0.25, 0.9293], ["Ge", "4c", 0.2041, 0.25, 0.6023]], "relaxed_in": "r²SCAN", "starting_structure": "a calculated one from the Materials Project"}, "ground_state": {"method": "r²SCAN", "program": "our DFT code", "energy_above_hull_meV_per_atom": 0, "magnetic_order_without_4f_moments": "none"}, "notes_on_the_results": {"notes": ["Within 1.5 eV of the Fermi level the density of states, per eV and atom and averaged over about 0.1 eV, is highest (0.94) at the lower end of that range. Within 1.5 eV of the Fermi level it is lowest (0.41) at +1.00 eV."]}, "run_times": {"this_property": ["Our DFT code, r²SCAN single point with density of states (12 atoms, 200 k-points, 1,350-point k-mesh for the density of states): 31 s on 16 vCPUs (AMD EPYC)."]}}